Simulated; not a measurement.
{"formula": "Ca2Pt4GeAs3", "space_group": "P-4m2", "property": "Bader charges", "method": {"name": "r²SCAN, with Bader's analysis of the density", "program": "our DFT code", "known_error": "In our tests on over 100 crystals, our DFT code's and VASP's mean charges of an element differed by 0.01 e in the median, and by about 0.3 e at most, in perchlorates, where our DFT code's match a calculation with all the electrons."}, "notes": ["Sites are numbered by element in the order of the structure's list, and are given only where an element's atoms differ by 0.05 e or more.", "A Bader charge is not an oxidation state: in a salt it's usually smaller, and in an alloy it also counts how the atoms share the space.", "Our own script averages the atoms' charges, and gives any maximum of the density on a bond between two like atoms of a non-metal or metalloid to those atoms.", "Electrons between the atoms, as in an electride, count as an atom's unless the density has a maximum there.", "The values leave out spin–orbit coupling."], "structure": {"cell": {"a": 4.352, "c": 10.083}, "sites": [["Ca", "2g", 0, 0.5, 0.2468], ["Pt", "1a", 0, 0, 0], ["Pt", "1b", 0.5, 0.5, 0], ["Pt", "2g", 0, 0.5, 0.6254], ["Ge", "1c", 0.5, 0.5, 0.5], ["As", "1d", 0, 0, 0.5], ["As", "2g", 0, 0.5, 0.8672]], "relaxed_in": "r²SCAN", "starting_structure": "a calculated one from the Alexandria database"}, "values": {"mean_charges_e": {"Ca": 1.47, "Pt": -0.81, "Ge": 0.38, "As": -0.02}, "charges_of_unlike_sites_e": {"Pt1": -0.61, "Pt2": -0.61, "Pt3": -1.01, "As1": 0.02, "As2": -0.04}, "mean_basin_volumes_Å3": {"Ca": 13.8, "Pt": 23.0, "Ge": 16.4, "As": 18.3}}, "ground_state": {"method": "r²SCAN", "program": "our DFT code", "energy_above_hull_meV_per_atom": 123, "magnetic_order": "none"}, "run_times": {"this_property": ["Our DFT code, r²SCAN single point with Bader charges (10 atoms, 486 k-points): 61 s on 4 vCPUs (Intel Xeon)."]}}